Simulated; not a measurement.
{"formula": "Pd6AuSb", "space_group": "P-6m2", "property": "optical response and colour of a metal", "method": {"name": "r²SCAN", "program": "dft", "known_error": "In our tests on 21 metals, its reflectance near 633 nm missed the measured one by 4 percentage points in the median, but by 19 to 28 in copper, TiN and AuAl₂, and in an earlier test by 38 in VN."}, "notes": ["The spectrum is that of independent particles, without local fields or spin–orbit coupling. The free electrons' damping isn't calculated, but taken as 0.1 eV. The transitions between bands are smeared by 0.1 eV, and their lifetimes, which would smooth peaks and dips, are left out.", "A reflectance is a flat surface's at normal incidence, and the colour is that of its mirror reflection in daylight. They and ε are means over polarisations. The film is free-standing and has that mean ε, and the sunlight is AM1.5G. The sphere is far smaller than the wavelength, and a value for a range is a mean over photon energy.", "The lowest plasmon is taken as the first energy at which ε₁ rises through zero with an ε₂ under 2, or under 5 if that zero is sharp. The strongest peak of energy loss can lie far higher. Over 8 eV ε₁ often grazes zero, so the plasmon can be many eV wide, and another zero could have counted. Its energy hasn't been tested against measurement."], "structure": {"cell": {"a": 5.632, "c": 4.618}, "sites": [["Pd", "3j", 0.5004, 0.4996, 0], ["Pd", "3k", 0.8333, 0.1667, 0.5], ["Au", "1a", 0, 0, 0], ["Sb", "1d", "1/3", "2/3", 0.5]], "relaxed_in": "r²SCAN", "starting_structure": "a calculated one from the Alexandria database"}, "values": {"unscreened_plasma_energy_of_free_electrons_eV": 2.96, "least_unscreened_plasma_energy_over_polarisations_eV": 2.75, "polarisation_of_plasmon_and_onset": "along c", "lowest_plasmon_eV": 21.68, "interband_onset_eV": null, "reflectance_percent": {"450 nm": 54, "550 nm": 58, "633 nm": 60, "650 nm": 61}, "permittivity_at_633_nm": {"ε1": -6.3, "ε2": 20}, "interband_ε2": {"0.5 eV": 141, "0.75 eV": 77, "1 eV": 57, "1.25 eV": 38, "1.5 eV": 25, "2 eV": 19, "3 eV": 12, "5 eV": 5.4}, "plasmonic_quality_−ε1/ε2_at_633_nm": 0.31, "colour_CIELAB": {"L*": 81, "a*": 1, "b*": 4, "C*": 4}, "sunlight_absorbed_by_an_opaque_piece_percent": 36, "daylight_through_a_10_nm_film_percent": 25, "width_of_hyperbolic_range_eV": 0.0, "absorption_of_a_small_sphere_in_water_um2_per_um3": {"400 to 700 nm": 17, "700 to 1350 nm": 4.4}, "mean_interband_ε2_from_800_to_2500_nm": 62}, "ground_state": {"method": "r²SCAN", "program": "dft", "energy_above_hull_meV_per_atom": 11, "magnetic_order": "none"}, "notes_on_the_results": {"notes": ["The free electrons' plasma energy is 2.96 eV (2.7 across c and 3.3 along c). The plasmon is given for light polarised along c, where the crystal conducts best. That polarisation's ε₁ first rises through zero at 0.24 eV, but with an ε₂ of 153 that is too damped to count as a plasmon. The lowest zero that is sharp, or has little loss, is the plasmon at 21.68 eV.", "Up to 8 eV, the mean ε₂ of the transitions between bands has a local peak of 143 at 0.5 eV. For light polarised along c, the ε₂ of the transitions between bands is already over 1 at 0.3 eV, the lowest energy that is looked at, so no onset is given. A clear window, in which it stays under 1 just above the plasmon, is looked for only where the plasmon lies under 5 eV.", "At 633 nm, depending on the polarisation, it reflects 58% across c and 66% along c, a contrast of 8 points.", "The absorption of a small sphere of it in water has no strong, clear peak between 0.5 and 5 eV, but rises to 81 μm² per μm³ by 5 eV. The sphere's plasmon needs ε₁ near −3.5 and a small ε₂.", "From 6.40 eV to 7.08 eV, ε₁ is negative for one polarisation and positive for another, and that is the widest of several such stretches. But to count as hyperbolic it has to be larger in size than ε₂ in both, and no such range is 0.05 eV wide. Within that stretch it comes nearest at 6.87 eV, where ε is −0.38 + 3.5i across c and 0.42 + 3.7i along c."]}, "run_times": {"this_property": ["r²SCAN single point with independent-particle optics (8 atoms, 640 k-points, 141 bands, k·p interpolation between the k-points): 1.8 min on 4 vCPUs (AMD EPYC)."]}}